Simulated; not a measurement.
{"formula": "Ba2LaCu5S6", "space_group": "C2/m", "property": "dielectric response", "method": {"name": "r²SCAN perturbation theory, at 0 K", "program": "dft", "known_error": "In our tests against measurements, in r²SCAN, electronic permittivities over 5, in transition metals' compounds, were typically 16% too high (12 crystals), and static ones under 20 in those compounds were 13% off (10, mostly measured at room temperature)."}, "notes": ["In our tests on crystals that have gaps under 1.5 eV and no Pb or Bi, the electronic permittivity was up to 40% off.", "Our six compounds of Cu had electronic permittivities 15 to 38% too high.", "The indices and the reflectance, at normal incidence, hold well below the gap and above the vibrations, and the polarisability is by Clausius and Mossotti's relation. A single permittivity is a mean over directions, and the single index and the reflectance follow from the mean electronic permittivity. The principal indices are listed lowest first, and the birefringence is their spread.", "Tensors have x along a and y in the plane of a and b, and a Born tensor is that of the atom at its site's listed position, with a row for each direction of the field. An element's sites are numbered in the structure's order.", "The listed frequencies are harmonic, at Γ and transverse, with each degenerate set given once. Stability away from Γ wasn't calculated.", "The remaining notes are on the crystal's structure and ground state.", "r²SCAN puts Cu's and Ag's filled d levels too high, so such a compound's gap is typically 0.6 to 1.1 eV too narrow, and can close."], "caution": "Some of these results are doubtful; see the notes after them.", "structure": {"cell": {"a": 13.824, "b": 4.088, "c": 10.349, "beta": 91.73}, "sites": [["Ba", "4i", 0.2619, 0, 0.7644], ["La", "2a", 0, 0, 0], ["Cu", "2d", 0, 0.5, 0.5], ["Cu", "4i", 0.1121, 0, 0.4749], ["Cu", "4i", 0.4667, 0, 0.252], ["S", "4i", 0.0612, 0, 0.2641], ["S", "4i", 0.3498, 0, 0.4286], ["S", "4i", 0.3637, 0, 0.0679]], "relaxed_in": "r²SCAN", "starting_structure": "a guess, made by putting other elements into another crystal's structure, and relaxing or resizing it with learned potentials"}, "values": {"static_permittivity": 15.0, "electronic_permittivity": 7.19, "ionic_permittivity": 7.8, "refractive_index": 2.68, "principal_refractive_indices": [2.574, 2.726, 2.74], "birefringence": 0.166, "reflectance_below_the_gap": 0.209, "electronic_polarisability_Å3_per_formula_unit": 47.0, "static_permittivity_tensor": [[14.2, 0, -1.3], [0, 14.4, 0], [-1.3, 0, 16.4]], "electronic_permittivity_tensor": [[6.64, 0, 0.1], [0, 7.51, 0], [0.1, 0, 7.42]], "born_charges_e": [{"site": "Ba", "mean": 3.0, "tensor": [[3.58, 0, 0.07], [0, 2.66, 0], [0.07, 0, 2.75]]}, {"site": "La", "mean": 4.07, "tensor": [[2.58, 0, -0.27], [0, 4.25, 0], [-0.46, 0, 5.38]]}, {"site": "Cu1", "mean": 0.79, "tensor": [[0.7, 0, 0], [0, 0.74, 0], [-0.15, 0, 0.91]]}, {"site": "Cu2", "mean": 0.72, "tensor": [[0.49, 0, 0.01], [0, 1.01, 0], [0.14, 0, 0.65]]}, {"site": "Cu3", "mean": 0.57, "tensor": [[0.48, 0, 0], [0, 0.72, 0], [0.03, 0, 0.51]]}, {"site": "S1", "mean": -2.33, "tensor": [[-1.9, 0, -0.03], [0, -2.32, 0], [-0.32, 0, -2.78]]}, {"site": "S2", "mean": -1.88, "tensor": [[-1.87, 0, -0.1], [0, -1.89, 0], [-0.05, 0, -1.89]]}, {"site": "S3", "mean": -2.5, "tensor": [[-2.41, 0, 0.19], [0, -2.69, 0], [0.44, 0, -2.4]]}], "infrared_active_frequencies_cm-1": [54, 66, 78, 80, 87, 87, 100, 115, 121, 131, 136, 140, 177, 180, 196, 199, 232, 245, 256, 307, 374], "permittivity_that_each_adds": [0.04, 0.15, 0.29, 0.06, 0.57, 0.01, 0.94, 0.68, 0.12, 0.35, 0.12, 0.37, 1.72, 0.92, 0.32, 0.23, 0.33, 0.17, 0.11, 0.25, 0.05], "other_optical_frequencies_cm-1": [63, 66, 74, 79, 87, 94, 99, 115, 123, 175, 181, 196, 213, 240, 250, 259, 311, 338], "highest_polar_longitudinal_frequency_cm-1": 380}, "ground_state": {"method": "r²SCAN", "program": "dft", "energy_above_hull_meV_per_atom": 5, "magnetic_order": "none"}, "notes_on_the_results": {"notes": ["The k-mesh may be coarse for the vibrations. It wasn't refined further, since a small error in their forces would change the static permittivity by under 4%.", "The least direct gap is only 1.28 eV in r²SCAN, whose gaps are usually too narrow, so the electronic permittivity and the figures that grow with it may be too large. In our tests r²SCAN's ε∞ was 7% above measurement in GaAs, but 29% in Cu₂O, whose band edge has d states.", "Of the 7.80 that the ions add to the mean permittivity, 1.72 comes from the vibration at 177 cm⁻¹ (kinetic energy 81% S), 0.94 from that at 100 cm⁻¹ (56% Cu, 22% Ba and 13% S) and 0.92 from that at 180 cm⁻¹ (60% S and 34% Cu). The lowest vibration that adds 0.1 or more is at 66 cm⁻¹ (54% Cu and 29% Ba), and adds 0.15. The polar vibrations' mean frequency, weighted by what each adds and taken over inverse squares, is 127 cm⁻¹.", "The lowest optical vibration's kinetic energy is 74% Cu, 13% La and 12% S, and the highest one's 63% S and 37% Cu.", "The structure's symmetry forbids piezoelectricity."]}, "run_times": {"this_property": ["r²SCAN DFPT Γ-point phonons, permittivity and Born charges with their ground state (14 atoms, 96 k-points, further k-points of its own for the field's response): 2.2 min on 16 vCPUs (Intel Xeon)."]}}